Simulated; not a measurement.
{"film": "amorphous Ga–Zn oxide (Ga:Zn = 1:2)", "defect": "an oxygen vacancy", "method": "Plane-wave PAW DFT in VASP 6.6.1, with the potentials In_d, Ga_d_GW, Zn, O and H, at 450 eV, in a periodic amorphous cell of about 72 metal atoms, made self-consistent at the one k-point (¼, ¼, ¼). Each run begins with a rough one in PBEsol, which in a charged cell gives a BRMIX warning, as it starts from neutral atoms. Every run is a single point at a structure that r²SCAN relaxed in our DFT code, in a cell that a learned potential had quenched. A defect's structure is a minimum from a search about one site. It needn't be the lowest there, nor its charge the stable one. The cell has one defect for about 100 O, and a uniform background cancels any charge. Its O are matched to the perfect film's by the least movement, which also names any vacant site, and a distance from the defect is from the nearest of that site and its H. r²SCAN and LAK are meta-GGAs, and HSE06 is a screened hybrid. A quadrupole coupling, as NMR sees it, is C_Q = eQV_zz/h, where V_zz is the largest principal value in size of the electric field gradient at the nucleus, with the atoms at rest and no spin. η is that tensor's asymmetry, from 0 to 1, and near 1 the sign of C_Q means little. Q is 2.85783 for ²H, −25.58 for ¹⁷O, 772 for ¹¹⁵In, 107 for ⁷¹Ga and 122 for ⁶⁷Zn, in mb (Pyykkö, Mol. Phys. 116, 1328, 2018), the last good to 8%. The cores are frozen, so their polarisation is left out. The atoms described are any H, any hydroxyl's O, the nearest metal to any H on metal and, where electrons are trapped, the nearby metal or pair of metals whose spheres gain most s electrons in r²SCAN. Beside an H, those must also match the metals that hold the electrons in our DFT code. If that leaves no O or no metal, the most changed one is added, which is that within 4 Å whose 1s level the defect moves most, up or down. In, Ga and Zn count as bonded to O within 2.65, 2.35 and 2.5 Å, and to H within 2.45, 2.2 and 2.25, and H to O within 1.3.", "film's_making": "The film is modelled by 7 cubic, periodic and stoichiometric cells of 156 atoms, with no surface and no hydrogen of their own. A learned potential cooled each from a melt, at 30 K/ps from 1,900 to 700 K, at no pressure. Most compositions were cooled more slowly, but those like this one then tend to crystallise. 1 more of this film's cells was dropped for beginning to crystallise. r²SCAN relaxed the cells to zero pressure, though a cube keeps a shear stress of about 1 GPa, and aged them: it put a vacancy (neutral, and +2) or a proton at each O, or a hydride beside each metal atom, relaxed, undid that and relaxed again, and kept any form that was over 0.04 eV lower with no O–O or metal–metal bond. A wider search can still find lower ones. A sputtered or ALD film isn't made so, and its structure may differ.", "known_errors": "Against PySCF's r²SCAN with all electrons in 11 small molecules, the gradients at In, Ga and Zn were on average 10 to 12% too small with the usual potentials, and 2 to 4% with semicore ones, which free the next s and p shells. With either they were about 4% too small at O, and 3% too large at H. In four cells of amorphous InGaZnO₄, semicore potentials raised In's by 10%, Ga's by 9% and Zn's by 4%. No value here is corrected for that. In five defects' cells with the usual potentials, a cutoff of 600 eV or four k-points moved an element's in r²SCAN by under 1% on average. No larger cell was tried, and no second code has repeated a film.", "lab_check": "Against seven measured couplings of Zn, Ga and O in crystalline oxides and hydroxides, r²SCAN's median miss was 20%, which misses our bar of 15%, LAK's 20% and HSE06's 18%. r²SCAN's were 20 to 26% too small at three Ga, 43% at the one Zn, and up to 17% too large at three O. With semicore potentials, which we tried afterwards, its median miss was 18%. We found none at In or H, or in a film.", "series": "Quadrupole couplings: oxygen vacancies in amorphous Ga–Zn oxide (Ga:Zn = 1:2)", "cell": {"name": "cell 1, site 117", "atoms_with_no_defect": "Ga24 Zn48 O84", "side_Å": 12.56, "film's_density_g/cm³": 5.14}, "charge": "0", "metals_about_the_vacant_site_in_the_perfect_film": "Ga2Zn", "atoms_within_4_Å_of_the_defect_or_described_below,_by_their_numbers_in_this_cell,_xyz_in_Å": "the vacant site: 0.00 0.00 0.00; Zn 55: -1.20 0.73 0.62; Ga 16: -0.69 -1.53 0.99; O 146: 1.66 -0.79 -1.39; Ga 17: 1.78 1.11 -1.12; O 96: -1.16 -0.38 -2.18; O 88: -0.65 1.88 2.01; O 85: 1.46 2.44 0.12; Ga 3: 0.28 -1.47 -2.44; O 89: -2.91 0.93 -0.40; O 74: 0.48 -3.00 0.92; O 83: -2.28 -2.22 0.11; Zn 43: -2.81 -0.88 -1.30; O 102: 1.14 1.78 -2.67; Ga 9: 0.98 2.69 1.97; O 99: -0.93 -1.95 2.82; Zn 27: 2.25 -2.38 1.50; Zn 32: -0.80 0.96 -3.46; O 94: 1.95 -1.13 2.92; O 81: 3.63 0.72 -0.90; Ga 13: 3.48 -1.16 -1.16; O 114: 0.00 -3.28 -2.29", "about_this_form": ["The film doesn't go back once this defect is undone, so its changes include a lasting rearrangement."], "nuclei": [{"nucleus": "¹⁷O of atom 74", "is": "the most changed O within 4 Å", "neighbours_(and_how_many_O_each_metal_has)": "Ga at 1.89 Å (3 O), Ga at 1.89 Å (5 O), Zn at 1.96 Å (4 O)", "from_the_defect_Å": 3.18, "in_the_perfect_film": "Ga at 1.81 Å (4 O), Ga at 1.83 Å (4 O), Zn at 1.99 Å (4 O)", "moved_from_there_Å": 0.2, "in_the_perfect_film_in_r²SCAN": {"C_Q_MHz": 4.88, "η": 0.48}, "C_Q_MHz": {"r²SCAN": 3.65, "LAK": 3.43, "HSE06": 3.73}, "η": {"r²SCAN": 0.61, "LAK": 0.62, "HSE06": 0.6}}, {"nucleus": "⁷¹Ga of atom 16", "is": "a metal with a share of the trapped electrons", "neighbours": "O at 1.89, 1.90 and 1.95 Å; nearest metal Zn at 2.34 Å", "from_the_defect_Å": 1.94, "in_the_perfect_film": "O at 1.81, 1.85, 1.86 and 1.88 Å; nearest metal Zn at 2.65 Å", "moved_from_there_Å": 0.4, "s_electrons_gained_in_r²SCAN": 0.12, "in_the_perfect_film_in_r²SCAN": {"C_Q_MHz": 15.5, "η": 0.72}, "C_Q_MHz": {"r²SCAN": -29.1, "LAK": -30.0, "HSE06": -30.9}, "η": {"r²SCAN": 0.15, "LAK": 0.14, "HSE06": 0.14}}, {"nucleus": "⁶⁷Zn of atom 55", "is": "a metal with a share of the trapped electrons", "neighbours": "O at 1.88 and 2.01 Å; nearest metal Ga at 2.34 Å", "from_the_defect_Å": 1.53, "in_the_perfect_film": "O at 1.87, 1.97, 2.00 and 2.05 Å; nearest metal Ga at 2.65 Å", "moved_from_there_Å": 0.51, "s_electrons_gained_in_r²SCAN": 0.12, "in_the_perfect_film_in_r²SCAN": {"C_Q_MHz": -22.7, "η": 0.23}, "C_Q_MHz": {"r²SCAN": 48.0, "LAK": 48.7, "HSE06": 48.8}, "η": {"r²SCAN": 0.34, "LAK": 0.34, "HSE06": 0.36}}], "other_atoms_within_4_Å": {"columns": "the atom (and its neighbours), its distance from the defect in Å, C_Q in MHz in the perfect film in r²SCAN, the same here in r²SCAN, LAK and HSE06, and η here in r²SCAN", "rows": ["O 146 (Ga3) 2.31 5.33 5.52 5.19 5.72 0.05", "Ga 17 (4 O, was 5 O) 2.38 -10.7 30.6 30.7 31.6 0.12", "O 96 (GaZn2) 2.50 4.77 4.51 4.22 4.73 0.08", "O 88 (GaZn2) 2.83 4.42 4.80 4.44 5.07 0.30", "O 85 (Ga3) 2.84 6.02 6.20 5.89 6.38 0.83", "Ga 3 (4 O) 2.87 6.2 9.1 9.0 9.5 0.70", "O 89 (GaZn3) 3.09 2.06 -2.36 -2.27 -2.47 0.51", "O 83 (GaZn3) 3.19 -1.76 -2.13 -2.07 -2.15 0.70", "Zn 43 (5 O, was 4 O) 3.22 15.9 -8.7 -9.0 -8.9 0.48", "O 102 (GaZn3) 3.41 3.29 3.58 3.42 3.69 0.60", "Ga 9 (4 O) 3.47 -25.3 -29.3 -29.3 -30.6 0.85", "O 99 (Ga2Zn2, was GaZn3) 3.55 -2.32 2.70 2.58 2.79 0.24", "Zn 27 (4 O) 3.61 22.7 22.3 22.6 23.0 0.16", "Zn 32 (4 O) 3.68 17.6 33.4 33.9 33.9 0.70", "O 94 (Zn3) 3.69 5.02 4.94 4.52 5.13 0.17", "O 81 (Ga3) 3.81 4.77 4.50 4.12 4.74 0.37", "Ga 13 (4 O) 3.85 16.3 23.0 23.1 24.0 0.24", "O 114 (Ga2Zn) 4.00 4.85 5.12 4.76 5.30 0.51"]}, "run_times": ["r²SCAN ground state, with core levels and field gradients, in VASP, 2 runs (155 to 156 atoms): 458 to 563 s each on 16 vCPUs (AMD EPYC).", "LAK ground state, with core levels and field gradients, in VASP (155 atoms): 353 s on 16 vCPUs (AMD EPYC).", "HSE06 ground state, with core levels and field gradients, in VASP (155 atoms): 3,922 s on 16 vCPUs (AMD EPYC)."]}